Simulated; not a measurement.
{"formula": "CaAl2Si2O8", "space_group": "P-1", "property": "point defect", "of": {"defect": "B on Si's site", "site": ["Si", "2i", 0.4044, 0.7607, 0.4459]}, "method": {"name": "r²SCAN supercell at one k-point, searched from several starting structures in PBEsol, corrected for its size, and set against HSE06's band edges", "program": "VASP 6.6.1, with our DFT code for the band edges and the permittivity, and pydefect 0.10.1 for the correction", "known_error": "Twenty-four acceptors' levels were 0.26 eV from measured ones on average, and mostly too deep; formation energies were 0.5 eV off for Schottky and Frenkel pairs, nearly all in halides, and a like calculation of neutral oxygen vacancies was 0.8 eV off."}, "notes": ["This B has no valence electron left to give once the defect's charge is −1, so at +1 the further holes are on the host's atoms. Only the nearest neighbours are listed, so longer bonds may be left out. HSE06 often makes so wide a gap too narrow, by a few tenths of an eV or, in the widest, by over 2 eV, so levels may lie further from one edge or both than is given, and one just inside the true gap may be missed. The edges' error also passes into the formation energies of charged states, and of those with a shallow or localised carrier.", "The remaining notes are on the crystal's structure and ground state.", "The gap in r²SCAN is typically 20 to 30% too narrow, by our tests."], "caution": "Some of these results are doubtful; see the notes after them.", "structure": {"cell": {"a": 8.149, "b": 8.765, "c": 9.474, "alpha": 89.68, "beta": 82.3, "gamma": 84.89}, "sites": [["Ca", "2i", 0.1892, 0.0816, 0.0767], ["Ca", "2i", 0.2677, 0.4224, 0.5], ["Al", "2i", 0.0238, 0.7778, 0.555], ["Al", "2i", 0.1114, 0.7278, 0.0475], ["Al", "2i", 0.3802, 0.4324, 0.8101], ["Al", "2i", 0.4997, 0.0598, 0.3112], ["Si", "2i", 0.0016, 0.4458, 0.2061], ["Si", "2i", 0.1064, 0.07, 0.706], ["Si", "2i", 0.4044, 0.7607, 0.4459], ["Si", "2i", 0.4762, 0.7462, 0.9544], ["O", "2i", 0.0066, 0.0651, 0.331], ["O", "2i", 0.0088, 0.7002, 0.8982], ["O", "2i", 0.026, 0.12, 0.8703], ["O", "2i", 0.0664, 0.3778, 0.3531], ["O", "2i", 0.089, 0.2071, 0.5901], ["O", "2i", 0.1337, 0.5592, 0.1377], ["O", "2i", 0.1828, 0.4658, 0.7539], ["O", "2i", 0.2282, 0.6983, 0.5108], ["O", "2i", 0.2924, 0.8255, 0.0217], ["O", "2i", 0.295, 0.0102, 0.7122], ["O", "2i", 0.3725, 0.9148, 0.3596], ["O", "2i", 0.3955, 0.2802, 0.9289], ["O", "2i", 0.4329, 0.1314, 0.1536], ["O", "2i", 0.4455, 0.5958, 0.8723], ["O", "2i", 0.4748, 0.2154, 0.4325], ["O", "2i", 0.4974, 0.3887, 0.6414]], "relaxed_in": "r²SCAN", "starting_structure": "a calculated one from the Materials Project"}, "values": {"host_band_gap_eV": 6.72, "stable_charges": [0, -1], "further_charges_may_be_stable": true, "transition_levels": [{"charges": "0/-1", "above_valence_band_eV": 2.12, "below_conduction_band_eV": 4.61}], "formation_energy_with_fermi_level_at_valence_band_top_eV": {"0": 2.19, "-1": 4.3}, "formation_energy_with_fermi_level_in_mid_gap_eV": 0.94, "growth_for_these_energies": {"favours_the_defect": "most", "chemical_potentials_from_elements_at_0_K_eV": {"B": -5.03, "Si": -6.86}, "in_equilibrium_with": ["O₂ gas at 1000 K and 1 bar", "solid SiO₂ from the Materials Project", "solid Al₂SiO₅ from the Materials Project", "solid Al₇Si₃O₁₅(BO₃) from the Materials Project"]}, "unpaired_electrons": {"0": 1, "-1": 0}, "capture_of_a_carrier": {"charge_before": 0, "captures": "electron", "zero_phonon_line_eV": 4.61, "relaxation_energy_eV": 1.64, "mean_phonon_energy_meV": 91, "huang_rhys_factor": 18.1, "classical_barrier_to_nonradiative_capture_eV": 1.34, "emission_peak_if_radiative_eV": 2.97, "emission_width_at_300_K_eV": 0.94}}, "ground_state": {"method": "r²SCAN", "program": "our DFT code", "energy_above_hull_meV_per_atom": 4, "magnetic_order": "none"}, "notes_on_the_results": {"notes": ["Charges from +3 to −1 were calculated, in a supercell of 104 atoms whose images lie 11.4 Å apart. There, at one mean-value k-point, away from Γ, VASP relaxed 17 defect structures with PBEsol, and then, with r²SCAN, the best at each charge that the defect held. A relaxation stops, often at its first step in the second functional, once it is predicted to gain under 4 meV more in the first or 8 meV in the second, and that gain is counted. One that runs out of steps may have up to 50 meV left. The size correction (after Kumagai and Oba) uses a static permittivity of 5.5 to 10.2 by axis. Of three sites it is on the one that is lowest at a charge of −1, by 0.04 and 0.22 eV in PBEsol. Its other charges were started only there, and on another site its levels may differ. Of the four sites that Si has, only three were calculated.", "Aligned by the mean electrostatic potential, HSE06's valence-band top lies 0.84 eV below r²SCAN's, and its conduction-band bottom 0.27 eV above r²SCAN's, whose gap is 5.61 eV with the supercell's settings. Unless it is said below, a deep level stays put while those edges move, so its depth changes by that edge's shift.", "It isn't clear whether one of its orbitals shifts with a band edge from r²SCAN to HSE06, which leaves its donor level (between 6.41 and 6.72 eV below the conduction-band bottom) unsettled.", "At a charge of −1, it has 4 O at 1.42 to 1.54 Å, where Si had 4 O at 1.59 to 1.64 Å. At a charge of 0, with one unpaired electron and 92% of the atoms' spin on two O, it has 4 O at 1.43 to 1.51 Å, where Si had 4 O at 1.59 to 1.64 Å. At a charge of +1, it has 4 O at 1.43 to 1.48 Å, where Si had 4 O at 1.59 to 1.64 Å.", "These energies put the crystal 4 meV per atom above its competing phases of other formulas, which is within the functional's error, so it is taken as level with them, which narrows the chemical potentials' range or fixes them.", "At a charge of 0 the defect can capture an electron from the conduction-band bottom, which frees 4.61 eV. The atoms then move, by 2.3 amu^½ Å in mass-weighted distance, and give 1.64 eV to phonons, so the emission peaks at 2.97 eV. Of that relaxation, 0.45 eV is the correction for the cell's size, mostly for the ions' polarisation beyond it. The motion and its forces are only those within the cell. By the forces that set off that motion, the phonons' mean energy is 91 meV, and so the Huang–Rhys factor is 18. That makes the band 0.91 eV wide at half its height in the cold, and 0.94 eV at 300 K. The two states' parabolas cross 1.3 eV up, which is the classical barrier to capture without light. Any error in HSE06's gap passes into these energies. Stiff modes rule the phonons' mean energy, so the Huang–Rhys factor is a lower bound. In our tests in GaN, this method's emission peaks were 0.15 to 0.9 eV too low.", "At a charge of +1, but for the move of the valence-band top to HSE06's, holes are bound hardly more deeply than in the perfect crystal, if at all, and may lie on the host. So that charge isn't counted. Whether a charge more positive than 0 is stable isn't known, since that turns on an energy that this method can't give.", "These numbers aren't settled, and are only for information. With the Fermi level at the valence-band top, the formation energy came out at 4.90 eV at a charge of +3 and 1.88 eV at +1. Counted from the valence-band top, the runs put the level (+1/0) at 0.31 eV.", "O₂ is taken as no richer than at 1000 K and 1 bar, and all else is at 0 K. With the Fermi level less than 2.42 eV below the conduction-band bottom its energy is below zero, so it would form until it had pushed the Fermi level back.", "Another form of this crystal is 4 meV per atom lower, so this one may be unstable to a distortion that this supercell can't hold."]}, "run_times": {"this_property": ["Our DFT code, r²SCAN single point (52 atoms, 16 k-points): 9 s on 16 vCPUs (AMD EPYC).", "Our DFT code, HSE06 single point (52 atoms, 12 k-points): 2.5 min on 32 vCPUs (AMD EPYC).", "Our DFT code, r²SCAN single point with band energies (52 atoms, 36 k-points, bands at 4 k-points): 17 s on 16 vCPUs (AMD EPYC).", "Our DFT code, r²SCAN DFPT Γ-point phonons, permittivity and Born charges with their ground state (52 atoms, 16 k-points, further k-points of its own for the field's response): 9 s on one H100 GPU.", "pydefect, finite-size charge corrections, 20 runs: 2 to 4 s each on 4 vCPUs (AMD EPYC), summing to 52 s.", "Its runs, timed or not, include those on the perfect crystal, and any on an element, but not those behind its hull of competing phases."]}}